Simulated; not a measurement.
{"formula": "Rb3IO5", "space_group": "Cmcm", "property": "band gap", "method": {"name": "HSE06, without phonons or spin–orbit coupling, but for the values that name the coupling", "program": "dft", "known_error": "In our tests on 150 semiconductors to which it gave 1 to 4 eV, HSE06 missed the measured gap by 0.3 eV on average, and was up to about 1 eV too narrow in ionic ones."}, "notes": ["The change that spin–orbit coupling makes to the gap is from HSE06 made self-consistent with it."], "values": {"band_gap_eV": 3.91, "gap_type": "direct", "valence_top_at": "Γ", "conduction_bottom_at": "Γ", "least_direct_gap_eV": 3.91, "band_gap_with_spin_orbit_eV": 3.91, "least_direct_gap_with_spin_orbit_eV": 3.91}, "structure": {"cell": {"a": 9.316, "b": 8.506, "c": 8.829}, "sites": [["Rb", "4c", 0, 0.1969, 0.25], ["Rb", "8e", 0.2679, 0, 0], ["I", "4c", 0, 0.7367, 0.25], ["O", "4c", 0, 0.5214, 0.25], ["O", "8f", 0, 0.164, 0.5661], ["O", "8g", 0.1999, 0.7407, 0.25]], "relaxed_in": "r²SCAN", "starting_structure": "a calculated one from the Materials Project"}, "ground_state": {"method": "r²SCAN", "program": "dft", "energy_above_hull_meV_per_atom": 0, "band_gap_eV": 2.71, "band_gap_with_spin_orbit_eV": 2.71, "magnetic_order": "none"}, "notes_on_the_results": {"notes": ["The remaining notes are on the crystal's structure and ground state.", "The crystal's relaxation began in space group Pnna with 36 atoms in the primitive cell, and ended within 0.03 Å of the higher symmetry of space group Cmcm."]}, "run_times": {"this_property": ["HSE06 single point, 2 runs (18 atoms): 9 s (16 k-points) and 19 s (32 k-points) on 16 vCPUs (AMD EPYC).", "HSE06+SOC single point (18 atoms, 16 k-points): 55 s on 16 vCPUs (AMD EPYC).", "Together these used 22 vCPU-minutes."]}}